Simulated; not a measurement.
{"formula": "KPbBrF2", "space_group": "Cmcm", "property": "orbital make-up of the electronic states", "method": {"name": "r²SCAN, with Löwdin's projections of the states", "program": "our DFT code", "known_error": "In our tests on 61 crystals, our DFT code and VASP agreed within 0.05 eV on a centre and 1 point on a share nine times in ten, but another choice of orbitals often changes a share by 10 to 60% of itself, and typically moves a centre by 0.1 eV, or by 0.3 for an early metal's d and 0.7 for a metal's p."}, "notes": ["Our DFT code projects the states on free atoms' orbitals, made orthogonal by Löwdin's method, and our own script averages over energy, so counts and shares are approximate.", "A shell's centre is the mean energy of the middle 80% of its filled states, over all its element's atoms, and its marks are the means around their 10% and 90% points. Its count includes its share of the bonds, so a formally empty shell has one too.", "What a shell has below the lowest energy that is counted, as in the 2s bands of N, O and F, is left out, so its count can be short.", "Energies are from the valence-band top, and states are counted down to −12 eV, or −17 for K 3p and Pb 6s. A shell may have gaps between its marks, so its centre is a mean and needn't be a level. Weight in a distant band can pull a mark far out, and the centre too.", "The shares of the highest filled and the lowest empty state are means over any states that are degenerate with them. Those within 0.3 eV can differ, since a flatter band nearby can outweigh that state.", "The rest of the states lies in shells that aren't named, such as most elements' outer s, or in no orbital, as between the atoms. Most metals' empty p shells aren't projected on, so their neighbours' counts and shares take in part of that weight.", "These states are calculated without spin–orbit coupling, which would split Br 4p and Pb 6p.", "The remaining notes are on the crystal's structure and ground state.", "Without spin–orbit coupling, the gap in r²SCAN of a halide of Tl or Pb is typically about 10% too narrow.", "With spin–orbit coupling a gap in r²SCAN is usually too narrow, so it needn't be nearer the real one than the gap without."], "structure": {"cell": {"a": 5.997, "b": 13.045, "c": 5.792}, "sites": [["K", "4c", 0, 0.1097, 0.25], ["Pb", "4c", 0, 0.4005, 0.25], ["Br", "4c", 0, 0.755, 0.25], ["F", "8e", 0.2777, 0, 0]], "relaxed_in": "r²SCAN", "starting_structure": "a calculated one from the Open Quantum Materials Database"}, "values": {"filled_shells": {"K 3p": {"electrons_per_atom": 6.0, "centre_eV": -11.24, "lower_mark_eV": -11.3, "upper_mark_eV": -11.2}, "Pb 6s": {"electrons_per_atom": 1.9, "centre_eV": -5.23, "lower_mark_eV": -7.2, "upper_mark_eV": -0.5}, "Pb 6p": {"electrons_per_atom": 0.8, "centre_eV": -2.85, "lower_mark_eV": -4.0, "upper_mark_eV": -0.9}, "Br 4p": {"electrons_per_atom": 5.6, "centre_eV": -0.57, "lower_mark_eV": -1.6, "upper_mark_eV": -0.2}, "F 2p": {"electrons_per_atom": 5.7, "centre_eV": -3.0, "lower_mark_eV": -4.6, "upper_mark_eV": -2.1}}, "shares_within_0.3_eV_of_the_valence_band_top_percent": {"Br 4p": 82, "Pb 6s": 9, "F 2p": 7, "Pb 6p": 1, "the rest": 1}, "shares_within_0.3_eV_of_the_conduction_band_bottom_percent": {"Pb 6p": 73, "F 2p": 3, "Br 4p": 3, "Pb 6s": 1, "the rest": 20}, "shares_of_the_highest_filled_state_percent": {"Br 4p": 70, "Pb 6s": 16, "F 2p": 13, "the rest": 1}, "shares_of_the_lowest_empty_state_percent": {"Pb 6p": 72, "Br 4p": 4, "Pb 6s": 1, "F 2p": 1, "the rest": 22}}, "ground_state": {"method": "r²SCAN", "program": "our DFT code", "energy_above_hull_meV_per_atom": 0, "magnetic_order": "none"}, "notes_on_the_results": {"notes": ["The highest energy at which K 3p holds most of the states is −11.17 eV, and the next band begins 3.85 eV above that."]}, "run_times": {"this_property": ["Our DFT code, r²SCAN single point with density of states (10 atoms, 5×5×5 k-mesh, 10×10×10 k-mesh for the density of states): 18 s on 16 vCPUs (AMD EPYC)."]}}